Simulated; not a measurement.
{"formula": "SrZnV(PO4)2", "space_group": "P-1", "property": "refractive index and optical absorption", "method": {"name": "r²SCAN+U by independent particles, moved to HSE06's gap, without excitons, local fields, phonons or spin–orbit coupling", "program": "dft", "known_error": "We have no test on magnets, and in our tests on 54 other crystals with direct gaps over 1.2 eV, it missed the refractive index measured below the gap by 3% on average."}, "notes": ["In a magnet one shift for all transitions is crude, and those within an ion's own shell, which colour many such crystals, are missing.", "The onsets share the error of HSE06's gap. In our tests on seven magnetic oxides of Ti or V, HSE06's gap was 0.9 to 2.2 eV wider than the measured one.", "The remaining notes are on the crystal's structure and ground state.", "In our tests on oxides, the gap in r²SCAN with a U missed measured ones by 0.5 eV on average, and was about as often too wide as too narrow.", "r²SCAN+U can choose the wrong magnetic order, or give one to a crystal that really has none."], "values": {"refractive_index_at_long_wavelengths": 1.72, "electronic_permittivity": 2.95, "refractive_index_at_589_nm": 1.73, "refractive_index_at_589_nm_by_polarisation": {"at 29° from b": 1.72, "at 26° from c": 1.73, "at 39° from a": 1.75}, "birefringence_at_long_wavelengths": 0.032, "birefringence_at_589_nm": 0.034, "abbe_number": 59, "onset_of_direct_absorption_at_1_per_μm_eV": 4.9, "onset_above_band_gap_eV": 1.59, "onset_of_direct_absorption_at_10_per_μm_eV": 5.75, "direct_absorption_at_589_nm_per_μm": 0, "efficiency_of_an_ideal_solar_cell_0.5_μm_thick_by_direct_absorption_percent": 0.1}, "structure": {"cell": {"a": 5.475, "b": 6.855, "c": 9.402, "alpha": 110.79, "beta": 102.19, "gamma": 97.59}, "sites": [["Sr", "2i", 0.2441, 0.2952, 0.0465], ["Zn", "2i", 0.0071, 0.1155, 0.3575], ["V", "2i", 0.3628, 0.6438, 0.4383], ["P", "2i", 0.1588, 0.4813, 0.7023], ["P", "2i", 0.3923, 0.9199, 0.2307], ["O", "2i", 0.0015, 0.2528, 0.5806], ["O", "2i", 0.0437, 0.3768, 0.2998], ["O", "2i", 0.2012, 0.9461, 0.0984], ["O", "2i", 0.2636, 0.4976, 0.8684], ["O", "2i", 0.3276, 0.6944, 0.2279], ["O", "2i", 0.3313, 0.0303, 0.7826], ["O", "2i", 0.363, 0.0821, 0.3899], ["O", "2i", 0.3764, 0.5534, 0.6376]], "relaxed_in": "r²SCAN+U (U = 1 eV on V)", "starting_structure": "a calculated one from the Materials Project"}, "ground_state": {"method": "r²SCAN+U", "program": "dft", "energy_above_hull_meV_per_atom": 25, "magnetic_order": "antiferromagnetic"}, "notes_on_the_results": {"notes": ["Every transition is moved up by 1.01 eV, which makes the least direct gap 3.35 eV, as in HSE06. The band gap in HSE06 is 3.31 eV, and without phonons nothing is absorbed between the two.", "The transition across r²SCAN+U's least direct gap, at Γ, is forbidden or nearly so: its Kane energy 2|p|²/m is under 0.01 eV. No transition at that point up to 3.0 eV higher has a mean Kane energy of 1 eV.", "Direct absorption that is under 1 per μm, but can still matter in a thick piece, begins at the least direct gap of 3.35 eV.", "Some polarisation reaches 1 per μm at 4.68 eV, and at 5.59 eV all of them do, a spread of 0.91 eV. The first polarisation lies nearly perpendicular to the bc plane and the last at 32° from a, 25° apart. In between, the strongest absorption falls back to 0.64 per μm, at 5.36 eV.", "Up to 10 eV, the mean ε₂, smoothed, has a peak of 0.61 at 5.8 eV."]}, "run_times": {"this_property": ["HSE06 single point with band energies (26 atoms, 36 k-points, bands at 7 k-points, spin-polarised): 3.2 min on 16 vCPUs (AMD EPYC).", "r²SCAN+U single point with independent-particle optics, 2 runs (26 atoms, 140 k-points, spin-polarised): 2.4 min (1 k-point for the optics, 56 empty bands) and 18 min (91 empty bands) on 16 vCPUs (AMD EPYC).", "Together these used 6.4 vCPU-hours."]}}